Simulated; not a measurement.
{"material": "Pca2₁ ZrO₂(110) on Pm-3m NiAl(110)", "what": "A dielectric film's permittivity, and the inverse capacitance of its ideal interface, calculated in r²SCAN+rVV10", "check_against_measurements": "The interface capacitance from this method failed its check against measurements, so it is only an ideal, abrupt interface's and shouldn't be taken for a real device's. On six measured capacitors it did worse than guessing, being about 60 m²/F too low for two of amorphous Al₂O₃, for which sapphire stood in, and from 7 too low to 9 too high for the others. The permittivities were far better than guessing, but also missed the bars that were set beforehand: the static one through a few crystals with soft modes, and the electronic one narrowly.", "cell": {"method": "Both lattices are from r²SCAN+rVV10 in VASP, and the electrode is strained to fit the film. This is the pair's smallest fit, whose faces needn't be those that would grow. The learned potential PET-MAD, with D3's dispersion, relaxed 32 placings and chose the endings and how the two lie. r²SCAN+rVV10 in our DFT code then relaxed the stack to 0.01 eV/Å, within any symmetry that it nearly had, and with the electrode's last 3 Å held where that potential left it. The DFT runs have no spin. It wasn't searched for unstable modes, and nothing tests whether the two would react.", "film": {"bulk_lattice_lengths_A": [5.272, 5.064, 5.085], "atoms": 72, "thickness_between_outer_atoms_A": 20.5, "plane_at_the_interface_before_relaxing": "2 Zr and 3 O"}, "electrode": {"bulk_lattice_lengths_A": [2.857, 2.857, 2.857], "atoms": 30, "thickness_between_outer_atoms_A": 8.1, "plane_at_the_interface_before_relaxing": "3 Ni and 3 Al", "strain_in_the_plane": "+4.5% and +2.8%"}, "shortest_distance_across": "1.81 Å, from the electrode's Al to the film's O"}, "definitions": "The permittivity is along the film's normal. For a film of thickness t, 1/C per area is t/(ε ε₀) plus this one interface's inverse capacitance, and a capacitor's other interface adds its own. t counts from where the film would begin if all its atoms had the density of its middle, and each Å by which that plane is moved into the film adds 11.29/ε m²/F. A negative value only means that the film acts thinner than t. The added oxide thickness is the same quantity in Å of SiO₂. The electrode's imperfect screening is included. A small part of that, the Fermi level's rise within its bands, was worked out from its levels outside the program. Here t counts from 1.07 Å above the electrode's highest atom. Our DFT code's own output counts t from the input's dielectric_boundary, midway between the two sides, and lacks that small part, so it prints another value.", "with_relaxed_ions": {"method": "r²SCAN+rVV10, on 5×4 k-points with 0.15 eV of Gaussian smearing. A charged sheet over the film draws in 3×10¹² electrons per cm², and the values come from a straight line through the potential's change in the film. The ions relax in its field, at 0 K, with the film free along its normal and in shear but clamped in its plane. Constant forces cancel those that the first relaxation left.", "program": "Our DFT code (PAW, 500 eV)", "known_error": "The permittivity was a median of 4% from measurements at room temperature, on 39 crystals, but four of the five measured above 30 came out 18 to 110% too high. The inverse capacitance failed its check, and in trials on about 40 stacks a thicker film, a tighter relaxation or an electrode's finer k-mesh moved it by up to 0.8 m²/F, but for one that then fell into another structure.", "errors_from_the_lines_bend_and_any_leak_alone": {"permittivity": 0.2, "inverse_capacitance_m2_per_F": 0.04}, "static_permittivity": 24.3, "inverse_interface_capacitance_m2_per_F": 0.7, "added_oxide_thickness_A": 0.3}, "with_frozen_ions": {"method": "r²SCAN+rVV10, on 5×4 k-points with 0.15 eV of Gaussian smearing. A charged sheet over the film draws in 3×10¹² electrons per cm², and the values come from a straight line through the potential's change in the film. The ions are frozen.", "program": "Our DFT code (PAW, 500 eV)", "known_error": "The permittivity was 5% too high on average, against 36 measured crystals. This inverse capacitance wasn't compared with measurements. A k-mesh twice as fine moved it by up to 0.3 m²/F on ten electrodes. VASP repeated it within 0.5 on five of the six stacks that had a value in both codes.", "errors_from_the_lines_bend_and_any_leak_alone": {"permittivity": 0.01, "inverse_capacitance_m2_per_F": 0.05}, "electronic_permittivity": 5.12, "inverse_interface_capacitance_m2_per_F": -0.3, "added_oxide_thickness_A": -0.1}, "bulk_crystal": {"method": "The dielectric response of the film's bulk crystal in r²SCAN+rVV10, along the film's normal, at 0 K and in a fixed cell", "program": "our DFT code", "known_error": "Against measurements, the electronic value was 5% too high on average (41 crystals). The static one was a median of 5% off (43), but up to 60% too high where a mode is soft, and over three times too high in rutile.", "pressure_at_this_lattice_GPa": -0.3, "static_permittivity": 24.4, "electronic_permittivity": 5.11}, "structure": {"about": "As relaxed above. The first 72 atoms are the film's.", "cell_in_the_plane_A": [[5.085, 0.0], [0.0, 7.31]], "symbols": "O O O Zr Zr O O Zr Zr O O O O O O Zr Zr O O Zr Zr O O O O O O Zr Zr O O Zr Zr O O O O O O Zr Zr O O Zr Zr O O O O O O Zr Zr O O Zr Zr O O O O O O Zr Zr O O Zr Zr O O O Ni Al Ni Al Ni Al Ni Al Ni Al Ni Al Ni Al Ni Al Ni Al Ni Al Ni Al Ni Al Ni Al Ni Al Ni Al", "positions_A": "1.20 7.14 36.36; 3.43 4.23 36.33; 3.83 7.03 36.16; 0.01 1.42 35.93; 5.00 5.35 35.89; 0.85 3.33 35.82; 3.29 1.82 35.02; 2.53 7.15 34.59; 2.55 3.67 34.57; 1.26 5.46 34.27; 0.75 1.03 34.15; 3.82 5.38 34.14; 1.26 3.32 32.77; 3.24 0.43 32.72; 3.80 3.21 32.62; 0.01 5.02 32.46; 5.05 1.54 32.30; 0.70 6.86 31.86; 3.24 5.35 31.39; 2.53 3.39 30.92; 2.53 7.15 30.79; 1.25 1.71 30.62; 0.70 4.46 30.54; 3.79 1.57 30.51; 1.25 6.83 29.10; 3.23 3.94 29.07; 3.79 6.70 28.97; -0.01 1.24 28.82; -0.02 5.02 28.71; 0.68 3.05 28.19; 3.22 1.55 27.75; 2.53 6.88 27.25; 2.53 3.35 27.12; 1.25 5.21 26.99; 0.68 0.65 26.89; 3.79 5.07 26.86; 1.25 3.03 25.45; 3.23 0.14 25.42; 3.79 2.90 25.32; -0.02 4.75 25.19; -0.02 1.22 25.06; 0.68 6.55 24.55; 3.22 5.05 24.11; 2.52 3.08 23.60; 2.53 6.86 23.48; 1.25 1.40 23.34; 0.68 4.16 23.25; 3.79 1.26 23.21; 1.24 6.54 21.80; 3.22 3.65 21.77; 3.79 6.40 21.68; -0.02 0.94 21.53; -0.02 4.71 21.41; 0.67 2.75 20.91; 3.21 1.24 20.48; 2.51 6.58 19.98; 2.52 3.05 19.82; 1.24 4.91 19.69; 0.70 0.36 19.57; 3.79 4.77 19.57; 1.24 2.75 18.16; 3.27 7.15 18.15; 3.77 2.58 18.06; 5.02 4.42 17.87; -0.02 0.96 17.73; 0.65 6.23 17.22; 3.15 4.74 16.87; 2.48 2.80 16.30; 2.47 6.61 16.34; 1.29 1.08 16.12; 0.54 3.68 15.94; 3.77 1.01 15.90; 1.26 1.05 6.12; 3.81 1.05 6.00; 2.96 7.14 8.04; 2.11 2.26 7.99; 1.29 1.05 9.97; 3.83 1.08 9.98; 3.03 7.28 11.94; 2.05 2.22 12.00; 1.31 0.96 14.01; 3.87 1.07 14.06; 2.96 3.48 6.12; 0.42 3.48 6.00; 4.65 2.27 8.04; 3.80 4.70 7.99; 2.90 3.47 9.98; 0.37 3.45 9.96; 4.64 2.30 12.05; 3.79 4.72 11.87; 2.92 3.50 13.74; 0.35 3.64 14.14; 4.65 5.92 6.12; 2.11 5.92 6.00; 1.26 4.70 8.04; 0.41 7.14 7.99; 4.68 5.93 9.96; 2.11 5.94 10.01; 1.17 4.57 11.89; 0.45 7.21 11.95; 4.59 5.97 13.71; 2.08 5.86 13.63"}, "run_times": ["structure search with the learned potential PET-MAD and D3 (102 atoms): 251 s on 16 vCPUs (AMD EPYC).", "r²SCAN+rVV10 relaxation of the stack in our DFT code (102 atoms): 349 s on 16 vCPUs (AMD EPYC).", "r²SCAN+rVV10 gating of the stack with frozen ions in our DFT code (102 atoms): 494 s on 16 vCPUs (AMD EPYC).", "r²SCAN+rVV10 gating of the stack with relaxed ions in our DFT code (102 atoms): 969 s on 32 vCPUs (AMD EPYC).", "r²SCAN+rVV10 dielectric response of the bulk crystal in our DFT code (12 atoms): 41 s on 16 vCPUs (AMD EPYC)."]}